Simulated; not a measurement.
{"formula": "Na2CeSb2Se6", "space_group": "C2/m", "property": "band gap under pressure", "method": {"name": "r²SCAN+rVV10, from cells of slightly less and more volume with the shape and atoms relaxed, at 0 K", "program": "dft", "known_error": "In our tests of r²SCAN on nine mostly stiff crystals without moments, the gap's dE/d ln V was on average 1.0 eV from the measured one and its dE/dP 7 meV per GPa, though a soft crystal's error per GPa can be many times that."}, "notes": ["The slopes leave out spin–orbit coupling, which can change them.", "The remaining notes are on the crystal's structure and ground state.", "r²SCAN leaves the 4f electron of trivalent Ce at the Fermi level, which can make an insulator a metal. A partly filled 4f shell has several states in r²SCAN, and a calculation can end in one that is up to 0.1 eV per atom above the lowest.", "Without spin–orbit coupling, a narrow gap in r²SCAN+rVV10 of a compound of Sb, Te, Hg or Tl can be too wide as well as too narrow."], "caution": "Some of these results are doubtful; see the notes after them.", "values": {"gap_slope_with_pressure_meV_per_GPa": -4.8, "gap_slope_with_log_volume_eV": 0.14, "least_direct_gap_slope_with_log_volume_eV": 0.17, "hydrostatic_bulk_modulus_GPa": 29.3}, "structure": {"cell": {"a": 7.156, "b": 12.422, "c": 7.29, "beta": 109.9}, "sites": [["Na", "4g", 0, 0.1681, 0], ["Ce", "2c", 0, 0, 0.5], ["Sb", "4h", 0, 0.3303, 0.5], ["Se", "4i", 0.2483, 0, 0.2683], ["Se", "8j", 0.2451, 0.1683, 0.7315]], "relaxed_in": "r²SCAN+rVV10", "starting_structure": "a calculated one from the Alexandria database"}, "ground_state": {"method": "r²SCAN+rVV10", "program": "dft", "energy_above_hull_meV_per_atom": 50, "band_gap_eV": 0.57, "band_gap_with_spin_orbit_eV": 0.49, "magnetic_order": "none"}, "notes_on_the_results": {"notes": ["With 2% less and more volume (steps of 0.02 in ln V), and the shape and atoms relaxed, the pressure changes by +0.62 and −0.56 GPa, which is a bulk modulus of 29.3 GPa. Each 1% of volume changes a by 0.18%, b by 0.17% and c by 0.61%, and the angles too.", "The r²SCAN+rVV10 gap changes by −2 meV when squeezed and by +3 meV when stretched, so dE/d ln V is 0.14 eV and dE/dP is −4.8 meV per GPa.", "The least direct gap changes by −3 meV when squeezed and by +4 meV when stretched, so its dE/d ln V is 0.17 eV and its dE/dP is −5.9 meV per GPa.", "A slope of under 1 eV in the volume is within the method's error, so even its sign is unsure.", "The remaining notes are on the crystal's structure and ground state.", "Its Ce comes out tetravalent, with no moment, which is doubtful in a compound without N, O, F or Cl: in our tests Ce was trivalent in all 30 such compounds that had a gap and a measured structure, though most of their formulas ask for that. So the real crystal, if it exists, may have moments on Ce, and then a narrower gap or none, whatever the method's usual error."]}, "run_times": {"this_property": ["r²SCAN+rVV10 relaxation in a fixed cell, 7 runs (11 atoms, 135 k-points): from 15 s (2 steps) to 32 s (4 steps) on 16 vCPUs, summing to 2.7 min.", "r²SCAN+rVV10 single point with band energies, 3 runs (11 atoms, bands at 26 k-points): from 4 s (80 k-points) to 10 s (100 k-points) on 16 vCPUs, summing to 22 s.", "Together these used 50 vCPU-minutes."]}}